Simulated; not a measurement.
{"formula": "La4InGe2", "space_group": "I-42d", "property": "orbital make-up of the electronic states", "method": {"name": "r²SCAN, with Löwdin's projections of the states", "program": "our DFT code", "known_error": "In our tests on 61 crystals, our DFT code and VASP agreed within 0.05 eV on a centre and 1 point on a share nine times in ten, but another choice of orbitals often changes a share by 10 to 60% of itself, and typically moves a centre by 0.1 eV, or by 0.3 for an early metal's d and 0.7 for a metal's p."}, "notes": ["Our DFT code projects the states on free atoms' orbitals, made orthogonal by Löwdin's method, and our own script averages over energy, so counts and shares are approximate.", "A shell's centre is the mean energy of the middle 80% of its filled states, over all its element's atoms, and its marks are the means around their 10% and 90% points. Its count includes its share of the bonds, so a formally empty shell has one too.", "Energies are from the Fermi level, and states are counted down to −12 eV, or −17 for La 5d, In 5s, In 5p, Ge 4s and Ge 4p. A shell may have gaps between its marks, so its centre is a mean and needn't be a level. Weight in a distant band can pull a mark far out, and the centre too.", "Densities of states are of both spins, and are converged to about 5%, except beside narrow peaks and in dips. Those at the Fermi level are averaged over about 0.1 eV, so beside a steep edge they take in its tail.", "The rest of the states lies in shells that aren't named, such as most elements' outer s, or in no orbital, as between the atoms. Most metals' empty p shells aren't projected on, so their neighbours' counts and shares take in part of that weight.", "The d shell of La is wide enough to take in part of the neighbours' states, so its weight in the filled states and at the Fermi level can be too high.", "The f shell of La is empty in the free atom, so its count is mixed in from other states, and its weight in the filled states and at the Fermi level depends much on the projection.", "These states are calculated without spin–orbit coupling, which would split In 5p."], "structure": {"cell": {"a": 9.505, "c": 9.551}, "sites": [["La", "16e", 0.0713, 0.1747, 0.314], ["In", "4a", 0, 0, 0], ["Ge", "8d", 0.3724, 0.25, 0.125]], "relaxed_in": "r²SCAN", "starting_structure": "a calculated one from the Alexandria database"}, "values": {"filled_shells": {"La 5d": {"electrons_per_atom": 2.0, "centre_eV": -1.48, "lower_mark_eV": -5.7, "upper_mark_eV": -0.2}, "La 4f": {"electrons_per_atom": 0.1, "centre_eV": -0.89, "lower_mark_eV": -3.3, "upper_mark_eV": -0.1}, "In 5s": {"electrons_per_atom": 1.2, "centre_eV": -5.07, "lower_mark_eV": -5.2, "upper_mark_eV": -4.0}, "In 5p": {"electrons_per_atom": 2.2, "centre_eV": -0.81, "lower_mark_eV": -2.2, "upper_mark_eV": -0.1}, "Ge 4s": {"electrons_per_atom": 1.4, "centre_eV": -7.55, "lower_mark_eV": -7.8, "upper_mark_eV": -7.0}, "Ge 4p": {"electrons_per_atom": 3.0, "centre_eV": -1.39, "lower_mark_eV": -2.3, "upper_mark_eV": -0.5}}, "states_at_the_fermi_level_per_eV_per_atom": 0.99, "mean_states_per_eV_per_atom_in_ranges_from_the_fermi_level": {"−1.5 to 0 eV": 1.08, "−0.3 to 0 eV": 1.08, "0 to 0.3 eV": 0.47, "0 to 1.5 eV": 0.79}, "shares_at_the_fermi_level_percent": {"La 5d": 49, "In 5p": 23, "Ge 4p": 17, "La 4f": 6, "Ge 4s": 1, "the rest": 4}, "states_at_the_fermi_level_per_eV_per_atom_of_its_element": {"La 5d": 0.84, "La 4f": 0.11, "In 5s": 0.017, "In 5p": 1.6, "Ge 4s": 0.024, "Ge 4p": 0.57}}, "ground_state": {"method": "r²SCAN", "program": "our DFT code", "energy_above_hull_meV_per_atom": 72, "magnetic_order": "none"}, "notes_on_the_results": {"notes": ["Within 1.5 eV of the Fermi level the density of states, per eV and atom and averaged over about 0.1 eV, is highest (1.55) at −1.30 eV. It stays above half of that from −1.68 to −0.83 eV, which reaches beyond those 1.5 eV. Within 1.5 eV of the Fermi level it is lowest (0.18) at +0.30 eV."]}, "run_times": {"this_property": ["Our DFT code, r²SCAN single point with density of states (14 atoms, 6×6×6 k-mesh, 10×10×10 k-mesh for the density of states): 2.5 min on 16 vCPUs (Intel Xeon)."]}}